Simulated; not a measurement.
{"formula": "Pd2NbAl", "space_group": "P4/mmm", "property": "relaxed structure and formation energy", "method": {"name": "r²SCAN", "program": "dft", "known_error": "On alloys and other crystals with few anions or none in our tests, it missed measured formation enthalpies by 0.05 eV per atom and volumes by 1.5% on average. Its competing phases and elements may have used any of our builds. Put on one zero, their energies agreed within 0.13 meV per atom in nine of ten, but about one magnetic run in fifty ended in another state."}, "notes": ["A learned potential took the relaxation's first steps, and DFT finished it. No distortion of lower symmetry was looked for, except any that an order of spins or orbitals brings, so the crystal may be unstable against one.", "The hull is built from a list of measured and predicted phases of these elements, in the same method. Most of those were relaxed by a learned potential and then loosely by DFT, which in a few left the potential's cell as it was.", "In our tests the cohesive energies of 22 transition metals missed by 0.4 eV per atom on average, and a compound carries its elements' errors in proportion.", "The states at the Fermi level are averaged over about 0.1 eV."], "values": {"formation_energy_eV_per_atom": -0.621, "energy_above_hull_meV_per_atom": 13, "cohesive_energy_eV_per_atom": 5.18, "band_gap_eV": 0.0, "states_at_fermi_level_per_eV_per_atom": 0.58, "unenhanced_sommerfeld_coefficient_mJ_per_K2_per_mol_of_atoms": 1.37, "density_g_per_cm3": 9.15, "volume_Å3_per_atom": 15.09, "magnetic_order": "none", "dimensions_of_bonding": 3, "is_polar": false, "nearest_neighbours_Å": {"Pd–Al": 2.59, "Nb–Nb": 2.87}, "neighbours": {"Pd": "4 Al at 2.59 Å, 4 Pd at 2.87 Å and 4 Nb at 2.90 Å", "Nb": "4 Nb at 2.87 Å and 8 Pd at 2.90 Å [cuboctahedron]", "Al": "8 Pd at 2.59 Å and 4 Al at 2.87 Å [distorted cuboctahedron]"}, "shortest_distances_of_other_pairs_Å": {"Nb–Al": 3.67}, "lowest_mixture_of_other_formulas": [{"formula": "Pd5Al3", "space_group": "Pbam", "share_of_atoms": 0.5, "formation_energy_eV_per_atom": -0.853, "structure_is_from": "the Materials Project"}, {"formula": "Nb2Pd", "space_group": "Fmmm", "share_of_atoms": 0.375, "formation_energy_eV_per_atom": -0.244, "structure_is_from": "the Materials Project"}, {"formula": "PdAl", "space_group": "P2_13", "share_of_atoms": 0.125, "formation_energy_eV_per_atom": -0.926, "structure_is_from": "the Materials Project"}], "energy_above_that_mixture_meV_per_atom": 13}, "structure": {"cell": {"a": 2.867, "c": 7.341}, "sites": [["Pd", "2g", 0, 0, 0.2815], ["Nb", "1c", 0.5, 0.5, 0], ["Al", "1d", 0.5, 0.5, 0.5]], "relaxed_in": "r²SCAN", "before_relaxation": {"source": "a calculated one from the Alexandria database", "space_group": "P4/mmm", "cell": {"a": 2.89, "c": 7.402}, "sites": [["Pd", "2g", 0, 0, 0.2801], ["Nb", "1c", 0.5, 0.5, 0], ["Al", "1d", 0.5, 0.5, 0.5]]}}, "notes_on_the_results": {"notes": ["The formation energy is relative to fcc Pd (ferromagnetic in r²SCAN, unlike the real metal; the moments lower that metal by about 10 meV per Pd atom), bcc Nb and fcc Al.", "Learned potentials relaxed some other structures of this formula and put them higher, and DFT didn't calculate them. The nearest is in space group Fm-3m, and is estimated to lie about 125 meV per atom higher.", "The relaxed crystal is itself among the listed phases, one from Alexandria.", "No lower state came from starting with parallel or opposed spins."]}, "run_times": {"relaxation_and_ground_state": ["The learned potential PET-MAD, first guess at the structure, which DFT may not use (4 atoms): 14 s on 4 vCPUs (Intel Xeon).", "r²SCAN single point, 9 runs: from 3 s (4 atoms, 576 k-points, light settings) to 27 s (8 atoms, 288 k-points, spin-polarised, light settings) on 4 vCPUs, summing to 1.7 min.", "r²SCAN relaxation, 2 runs (4 atoms): 13 s (600 k-points, 7 steps) and 17 s (3,468 k-points, 5 steps) on 4 vCPUs (Intel Xeon 6975P-C).", "r²SCAN single point with band energies (4 atoms, 726 k-points, bands at 329 k-points): 6 s on 4 vCPUs (AMD EPYC 9R45).", "Together these used 10 vCPU-minutes."]}}